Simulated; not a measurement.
{"formula": "C10H9N3O4", "space_group": "P-1", "property": "orbital make-up of the electronic states", "method": {"name": "r²SCAN+rVV10, with Löwdin's projections of the states", "program": "our DFT code", "known_error": "In our tests on 61 crystals, our DFT code and VASP agreed within 0.05 eV on a centre and 1 point on a share nine times in ten, but another choice of orbitals often changes a share by 10 to 60% of itself, and typically moves a centre by 0.1 eV, or by 0.3 for an early metal's d and 0.7 for a metal's p."}, "notes": ["Our DFT code projects the states on free atoms' orbitals, made orthogonal by Löwdin's method, and our own script averages over energy, so counts and shares are approximate.", "A shell's centre is the mean energy of the middle 80% of its filled states, over all its element's atoms, and its marks are the means around their 10% and 90% points. Its count includes its share of the bonds, so a formally empty shell has one too.", "Energies are from the valence-band top, and states are counted down to −12 eV. A shell may have gaps between its marks, so its centre is a mean and needn't be a level. Weight in a distant band can pull a mark far out, and the centre too.", "The shares of the highest filled and the lowest empty state are means over any states that are degenerate with them. Those within 0.3 eV can differ, since a flatter band nearby can outweigh that state.", "The rest of the states lies in shells that aren't named, such as most elements' outer s, or in no orbital, as between the atoms.", "The remaining notes are on the crystal's structure and ground state.", "In a crystal of molecules, the gap in r²SCAN+rVV10 was typically 35 to 45% narrower than by G₀W₀ in our tests."], "caution": "Some of these results are doubtful; see the notes after them.", "values": {"filled_shells": {"C 2p": {"electrons_per_atom": 2.6, "centre_eV": -4.54, "lower_mark_eV": -9.2, "upper_mark_eV": -0.6}, "H 1s": {"electrons_per_atom": 0.6, "centre_eV": -6.37, "lower_mark_eV": -10.2, "upper_mark_eV": -3.4}, "O 2p": {"electrons_per_atom": 4.5, "centre_eV": -2.83, "lower_mark_eV": -7.7, "upper_mark_eV": -0.3}, "N 2p": {"electrons_per_atom": 3.0, "centre_eV": -6.33, "lower_mark_eV": -10.5, "upper_mark_eV": -2.1}}, "shares_within_0.3_eV_of_the_valence_band_top_percent": {"O 2p": 58, "C 2p": 38, "N 2p": 2, "the rest": 2}, "shares_within_0.3_eV_of_the_conduction_band_bottom_percent": {"O 2p": 43, "C 2p": 30, "N 2p": 25, "the rest": 3}, "shares_of_the_highest_filled_state_percent": {"O 2p": 65, "C 2p": 32, "N 2p": 1, "the rest": 2}, "shares_of_the_lowest_empty_state_percent": {"O 2p": 43, "C 2p": 29, "N 2p": 25, "the rest": 3}}, "structure": {"cell": {"a": 5.871, "b": 7.123, "c": 11.787, "alpha": 103.31, "beta": 101.07, "gamma": 91.06}, "sites": [["C", "2i", 0.0822, 0.338, 0.0921], ["C", "2i", 0.1578, 0.8536, 0.0585], ["C", "2i", 0.1861, 0.3043, 0.9962], ["C", "2i", 0.2742, 0.827, 0.4867], ["C", "2i", 0.2845, 0.3182, 0.4842], ["C", "2i", 0.3018, 0.9129, 0.7093], ["C", "2i", 0.3651, 0.7492, 0.3875], ["C", "2i", 0.3789, 0.241, 0.3862], ["C", "2i", 0.4005, 0.831, 0.6004], ["C", "2i", 0.4159, 0.3232, 0.5964], ["H", "2i", 0.07, 0.119, 0.8184], ["H", "2i", 0.1388, 0.4256, 0.1808], ["H", "2i", 0.1051, 0.8857, 0.4751], ["H", "2i", 0.1141, 0.3746, 0.4743], ["H", "2i", 0.2433, 0.7861, 0.8893], ["H", "2i", 0.2687, 0.7447, 0.2989], ["H", "2i", 0.3066, 0.949, 0.1098], ["H", "2i", 0.2816, 0.2345, 0.2974], ["H", "2i", 0.3524, 0.3554, 0.9859], ["O", "2i", 0.1281, 0.013, 0.6961], ["O", "2i", 0.1329, 0.4801, 0.6857], ["O", "2i", 0.4015, 0.8757, 0.8056], ["O", "2i", 0.4375, 0.4085, 0.7995], ["N", "2i", 0.0328, 0.1862, 0.9034], ["N", "2i", 0.1319, 0.7615, 0.9443], ["N", "2i", 0.3222, 0.4092, 0.7008]], "relaxed_in": "r²SCAN+rVV10", "starting_structure": "a measured one from the Crystallography Open Database"}, "ground_state": {"method": "r²SCAN+rVV10", "program": "our DFT code", "energy_above_hull_meV_per_atom": 316, "magnetic_order": "none"}, "notes_on_the_results": {"notes": ["What a shell has below the lowest energy that is counted, as in the 2s bands of N, O and F, is left out, so its count can be short. That limit may run through a band here, so the marks and centres of H 1s and N 2p may depend on it.", "The remaining notes are on the crystal's structure and ground state.", "Its volume ends 8% smaller than in the measured structure from which it began. The calculation leaves out thermal and zero-point expansion."]}, "run_times": {"this_property": ["Our DFT code, r²SCAN+rVV10 single point with density of states (52 atoms, 60 k-points, 400-point k-mesh for the density of states): 93 s on 16 vCPUs (AMD EPYC)."]}}